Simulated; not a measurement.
{"formula": "FeSnZr", "space_group": "I4/mcm", "property": "random alloy", "of": {"alloy": "Fe(Sn1-xZrx)2", "x": 0.5}, "method": {"name": "r²SCAN on a special quasirandom cell of 48 atoms, at 0 K and without the entropy of mixing", "program": "Our DFT code, and icet 4.0 for the arrangement", "known_error": "We have no test on such alloys, and in our tests on eight alloys of two metals, the mixing energy missed the measured or fitted one by 17 meV per atom on average, and by 48 in Cu–Au."}, "notes": ["In our tests on metals, r²SCAN made strong magnets' moments 14% too large on average, and gave moments to many that have no magnetic order, which can also shift a mixing energy.", "r²SCAN puts the magnetic metals Cr, Fe and Co too low in energy beside many of their compounds, so one that has been made can seem unstable, most of all where that element is among its competing phases. In our tests, the formation energies of CoSb, Co₂P, Zr₂Co, HfCo₂, FeGe, FeSi and Cr₃Si lay about 0.1 to 0.2 eV per atom above measured ones, but those of Pt's alloys with Cr or Fe (CrPt₃, FePt, FePt₃ and Fe₃Pt) lay about as far below. r²SCAN puts grey tin, the reference for Sn, about 0.1 eV per atom too far below white tin, the metal (against the real difference in Mehl et al., arXiv:2010.07168). So a metal's formation energy can be about 0.1 eV too high for each Sn atom, as our fit to measured intermetallics also finds, with a wide scatter. That changes its energy above the hull only where elemental Sn is a competing phase."], "caution": "Some of these results are doubtful; see the notes after them.", "values": {"mixing_energy_meV_per_atom": -197.5, "interaction_parameter_eV_per_shared_site": -1.185, "formation_energy_eV_per_atom": -0.129, "net_spin_moment_μB_per_atom": null, "mean_sizes_of_spin_moments_in_atomic_spheres_μB": {"Fe": 2.43, "Zr": 0.08}, "density_g_per_cm3": 7.79, "volume_Å3_per_atom": 18.88, "volume_above_vegards_law_percent": -0.9}, "structure": {"cell": {"a": 6.586, "c": 5.24}, "sites": [["Fe", "4a", 0, 0, 0.25], [{"Sn": 0.5, "Zr": 0.5}, "8h", 0.1624, 0.6624, 0]], "relaxed_in": "r²SCAN", "starting_structure": "one between the relaxed FeSn2 and Zr2Fe, both begun in the structure of FeSn2, which is a measured one from the Crystallography Open Database"}, "ground_state": {"method": "r²SCAN", "program": "our DFT code", "energy_above_hull_meV_per_atom": 268}, "repeats": [{"of": "a random alloy's supercell", "report": ["Where the record gives no value, any figure that this repeat has for it isn't a value either.", "VASP and our DFT code each calculated the alloy's cell and its end members' again in r²SCAN, with the atoms held. The cell had fewer k-points than for its values, whose error the two codes share.", "VASP's mixing energy is 0.3 meV per atom higher, and its forces on the cell differ by up to 0.01 eV/Å.", "The cell's net moment is 0.8 μB in VASP, and 0.8 in our DFT code."], "run_times": {"this_calculation": ["Our DFT code, r²SCAN single point, 2 runs (spin-polarised): 6 s (12 atoms, 384 k-points) and 14 min (48 atoms, 4×4×4 k-mesh) on 16 vCPUs.", "Our DFT code, r²SCAN single point (6 atoms, 768 k-points, spin-polarised): 26 s on 4 vCPUs (Intel Xeon)."]}}], "notes_on_the_results": {"notes": ["Those differ slightly, which adds to the error of any difference between the runs, and can by itself fail a check.", "The cell didn't keep the structure that is given, since it was strained by 4%, so its values are those of a distorted form.", "By a learned potential, Zr2Fe would distort in this structure and gain 51 meV per atom. Its energy and volume leave that out, while the alloy's cell was free to distort, so the mixing energy may be too low, and the departure from Vegard's law may be the distortion's.", "Among measured and predicted phases the hull is of Zr5Sn4 (P6_3/mcm), Fe and ZrSn2 (Fddd), and lies 465 meV per atom below the end members in this structure, from which the mixing energy is taken.", "The mixing energy takes the end members on the cell's own k-points, and would be −197.5 meV per atom with them on their usual meshes. In our tests on small cells of metals, the k-points left errors of up to 4 meV per atom in the mixing energy.", "The cell's spins were started in the antiferromagnetic order that was found for FeSn2. Another cell, which was started in Zr2Fe's order, gave a mixing energy of −175.9 meV per atom, at x = 0.5. No other start was tried, so a lower state may exist, and a real alloy's spins may be disordered. The mixing energy is taken from each end member's own lowest state, which for Zr2Fe is ferromagnetic.", "The structure is the supercell's average, in FeSn2's symmetry, and the atoms lie up to 0.56 Å from its sites. A learned potential took the relaxation's first steps, and DFT finished it.", "The formation energy is relative to ferromagnetic bcc Fe, ω-Zr (lower in r²SCAN than its usual form) and grey Sn.", "Another structure of this formula, one built by analogy with a form of ZrFeSi, in space group Pnma, lies 174 meV per atom below the crystal. That structure has a formation energy of −0.303 eV per atom and 19.1 Å³ per atom, and is listed with 12 atoms in its primitive cell. On its own mesh of k-points, that structure's gap is zero in r²SCAN.", "The cell's net moment of 0.02 μB per atom doesn't count as a value, since it may depend on this one arrangement, and on how its spins were started."]}, "run_times": {"this_property": ["Our DFT code, r²SCAN single point, 13 runs: from 6 s (6 atoms, 360 k-points, light settings) to 49 s (6 atoms, 768 k-points, spin-polarised) on 4 vCPUs, summing to 4.4 min.", "Our DFT code, r²SCAN single point, 2 runs (24 atoms, 128 k-points, spin-polarised, light settings): 12 to 18 s each on 16 vCPUs (AMD EPYC).", "Our DFT code, r²SCAN relaxation, 2 runs (spin-polarised, 5 steps): 45 s (12 atoms, 160 k-points) and 47 s (6 atoms, 7×7×7 k-mesh) on 4 vCPUs.", "Our DFT code, r²SCAN relaxation, 2 runs (spin-polarised, 5 steps): 17 s (12 atoms, 160 k-points) and 29 s (24 atoms, 96 k-points) on 16 vCPUs (Intel Xeon).", "Our DFT code, r²SCAN single point with band energies (12 atoms, 384 k-points, bands at 118 k-points, spin-polarised): 3 s on one H100 GPU.", "Our DFT code, r²SCAN single point with density of states (12 atoms, 108 k-points, 864-point k-mesh for the density of states, spin-polarised): 2.4 min on 4 vCPUs (AMD EPYC 7R43).", "Our DFT code, r²SCAN+SOC single point with density of states (12 atoms, 108 k-points, 864-point k-mesh for the density of states): 15 s on one H100 GPU.", "The learned potential PET-OMat, first guess at the structure, which DFT may not use (6 atoms): 10 s on 4 vCPUs (AMD EPYC).", "Our DFT code, r²SCAN single point, 19 runs: from 8 s (6 atoms, 360 k-points, light settings) to 2.1 min (6 atoms, 1,000 k-points, spin-polarised) on 4 vCPUs (Intel Xeon), summing to 12 min.", "Our DFT code, r²SCAN single point, 11 runs (spin-polarised): from 7 s (12 atoms, 180 k-points, light settings) to 18 min (60 atoms, 100 k-points) on 16 vCPUs, summing to 29 min.", "Our DFT code, r²SCAN relaxation, 11 runs (spin-polarised): from 5 s (6 atoms, 7×7×7 k-mesh, 2 steps) to 11 min (60 atoms, 48 k-points, 7 steps) on 16 vCPUs, summing to 27 min.", "Our DFT code, r²SCAN relaxation, 2 runs (6 atoms, spin-polarised): 11 s (160 k-points, 2 steps) and 20 s (96 k-points, 8 steps) on 4 vCPUs (Intel Xeon).", "Our DFT code, r²SCAN single point, 5 runs (6 atoms, spin-polarised, light settings): from 27 s (7×7×7 k-mesh) to 3.5 min (256 k-points) on 4 vCPUs (Intel Xeon), summing to 5.7 min.", "Our DFT code, r²SCAN single point with band energies (6 atoms, 768 k-points, bands at 216 k-points, spin-polarised): 13 s on 16 vCPUs (Intel Xeon).", "The learned potential PET-OMat, relaxations of the shaken end members, with the choice of their supercell, 2 runs: 64 s (48 atoms) and 68 s (60 atoms) on 4 vCPUs (AMD EPYC).", "icet and the learned potential PET-OMat, search for a special quasirandom structure, and its relaxation to start DFT from, 2 runs: 36 s (60 atoms) and 58 s (48 atoms) on 4 vCPUs (AMD EPYC).", "Our DFT code, r²SCAN relaxation, unconverged (48 atoms, 4×4×4 k-mesh, spin-polarised, 6 steps): 24 min on 16 vCPUs (Intel Xeon).", "Together these used 24 vCPU-hours and 19 s of an H100.", "Of these, the runs added for a random alloy's supercell (methods run: r²SCAN, a learned potential) used 24 vCPU-hours and 3 s of an H100.", "A calculation may also rest on runs that weren't added for it.", "Its runs, timed or not, include those on its pure end members."]}}